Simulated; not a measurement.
{"material": "amorphous SiO₂/largely crystalline HfO₂ with an oxide layer of 50% Sc and 50% Tc", "family": "dipole layers between amorphous silica and largely crystalline hafnia", "design": {"dopant": "Sc", "codopant": "Tc", "share": 50}, "added_cations_1e14_per_cm2": {"Sc": 3.63, "Tc": 3.63}, "method": "Learned potentials made this structure. NEP89 quenched the two films, and PET-MAD relaxed them, and then, with every mass set to 25 u, melted the middle of the stack at 5000 K, held it at 3200 K for 4.5 ps, cooled it to 1400 K in 9 ps and then to 100 K, and relaxed it. r²SCAN at 500 eV (PAW, Γ point, dipole correction) then relaxed it for up to 12 steps, towards 0.12 eV/Å. Atoms tagged 0 stayed where the potentials put them, and those tagged 2 moved as one body. The undoped stacks' and crystalline oxides' values were calculated beforehand in the DFT code, with the same PAW files. A threshold shift is the vacuum step of a blank, which is the same stack with a layer of HfO₂, less this stack's. In trials with Tc alone, no chain of bonds joined the silica to the hafnia in 8 of 11 cells. The shift of such a cell is that of two separate faces with the oxide between them, and not of a bonded gate stack.", "check_against_measurements": "This method missed its check: for six elements, differences between mean shifts were 0.32 V off, where 0.25 was allowed and predicting no change gives 0.44. That supports a large change's direction, and not its size. The other quantities are unchecked. Measured with Sc alone, in other stacks: −0.05 V for a whole film of its oxide, with fixed charge taken out (Adachi et al., ECS Transactions 11(4), 157, 2007). No measured shift was compared for Tc.", "limits": "There is no silicon channel, gate metal or fixed charge, and the layer was put at the interface by hand. The potentials have no explicit long-range electrostatics. PET-MAD's energies favour large dipoles more than r²SCAN's do, so it probably exaggerates differences between layers. The slab's free faces can set its gap. The melt's height is fixed by an assumed volume for each oxide, which the added thickness mostly repeats.", "note": "This is one small glass. Its step scatters from glass to glass by 0.6 to 1.2 V, depending on the layer, so only the mean of many is a prediction. A state's shares are as the DFT code divides it among the atoms, and another division would give other shares.", "zero_of_the_shifts": "The blank only adds HfO₂ to HfO₂, which should shift nothing, yet its vacuum step lies 0.26 ± 0.05 V from that of the stack with no layer, for an unknown cause. So the zero of these shifts is unsure by about that much, and those from the blank were mostly more negative than the measured ones. This layer's mean shift is negative from the blank and positive from the stack with no layer, so the calculation doesn't show which way it moves a threshold.", "threshold_shift_of_all_cells_V": {"mean": -0.241, "standard_error": 0.084, "cells": 105, "mean_from_the_stack_with_no_layer": 0.039}, "r2SCAN": {"vacuum_step_hafnia_less_silica_eV": -1.952, "slab_gap_eV": 1.735, "highest_filled_state_shares": {"O": 0.95, "Si": 0.0, "Hf": 0.05, "Sc": 0.01, "Tc": 0.0}, "lowest_empty_state_shares": {"O": 0.49, "Si": 0.0, "Hf": 0.01, "Sc": 0.02, "Tc": 0.49}, "threshold_shift_V": 0.024, "largest_force_left_eV_per_angstrom": 0.094, "dopants": {"Sc": {"effective_coordination_number": 4.84, "oxygen_bond_angstrom": 2.056, "share_of_its_oxygens_on_Si": 0.06, "share_of_its_oxygens_on_Hf": 0.75}, "Tc": {"effective_coordination_number": 3.93, "oxygen_bond_angstrom": 1.73, "share_of_its_oxygens_on_Si": 0.0, "share_of_its_oxygens_on_Hf": 0.47}}, "Si_O_Si_bridges": 47, "oxygens_on_one_Si": 2, "O_O_bonds": 0}, "structure_from_the_learned_potentials": {"cell_angstrom": [10.5, 10.5, 31.0], "elements": "O O O O Si O O Si Si Si O O Si O O O O Si Si O O O O O Si Si O Si O O O O O Si Si Si O Si Si Si Si O O O O O O Si O O O O O O O O O O Si Si Si O O Si O O Si O O O Si O O O O O Hf O O Hf O O O O Hf O O O O O O O Hf O Hf O Hf O O Hf O O Hf Hf Hf Hf O Hf Hf O O Hf O O Hf O O O O O O Hf Hf O Hf O O O O O Hf Hf Hf O O Hf O Hf O O Hf O O O O O O O O O Sc Tc O O O O O O Tc Sc O O O O Tc O O Sc O Sc Tc O", "tags": "1011010000011000100100010110010101111111100011011001010111101110100100012111122221221221111122111222111211122112121221212111211212122222122112221111111111111111111111111111", "positions_angstrom": [[3.522, 6.617, 12.361], [8.428, 9.501, 7.595], [1.199, 2.443, 9.846], [1.071, 6.188, 13.208], [6.46, 1.243, 6.119], [0.693, 5.505, 10.707], [7.334, 5.438, 5.836], [0.918, 10.482, 6.633], [5.293, 10.36, 8.364], [8.407, 6.592, 6.294], [3.147, 2.494, 6.202], [7.098, 3.784, 11.512], [6.665, 7.89, 11.141], [2.041, 4.934, 6.172], [6.105, 4.55, 8.086], [6.341, 0.931, 7.711], [5.207, 10.401, 9.957], [0.314, 2.493, 8.446], [7.405, 8.448, 8.291], [1.914, 9.918, 10.227], [0.814, 1.424, 7.356], [8.409, 8.034, 5.464], [5.873, 8.886, 7.902], [4.537, 5.131, 10.344], [0.693, 5.272, 7.04], [5.325, 10.389, 11.58], [5.676, 1.409, 12.083], [3.574, 0.929, 6.247], [9.287, 2.164, 8.839], [5.349, 2.765, 9.852], [3.861, 0.274, 7.723], [3.859, 10.023, 12.139], [2.281, 0.068, 5.735], [0.582, 9.447, 9.431], [2.29, 7.288, 13.222], [0.385, 5.079, 12.234], [7.233, 6.543, 11.852], [1.187, 6.688, 9.76], [9.069, 1.258, 10.164], [7.666, 5.044, 12.414], [2.28, 10.04, 11.806], [7.872, 6.982, 7.786], [10.147, 10.115, 5.684], [5.003, 0.852, 5.449], [6.396, 9.234, 12.06], [0.212, 7.958, 9.92], [0.218, 3.897, 7.705], [6.428, 2.394, 11.014], [1.692, 1.025, 12.183], [9.927, 5.966, 6.269], [1.153, 6.205, 8.268], [7.097, 4.808, 13.89], [7.592, 0.254, 5.458], [1.732, 8.708, 12.583], [3.555, 4.084, 8.213], [7.502, 1.316, 10.427], [10.182, 3.67, 17.936], [5.206, 7.574, 10.528], [0.868, 2.24, 11.467], [6.264, 4.364, 6.454], [3.991, 6.575, 10.816], [9.808, 10.35, 9.858], [2.728, 7.102, 9.979], [4.898, 4.13, 9.126], [9.783, 1.88, 11.483], [6.743, 2.852, 6.004], [3.355, 4.049, 6.587], [1.066, 3.592, 12.344], [0.94, 9.397, 7.837], [4.732, 4.597, 5.898], [8.635, 9.6, 5.986], [7.582, 8.388, 9.9], [4.532, 9.501, 23.736], [5.571, 2.48, 19.778], [7.58, 0.823, 17.763], [8.433, 4.213, 21.853], [6.875, 2.612, 21.46], [7.301, 0.754, 25.495], [2.003, 9.499, 23.529], [0.761, 2.501, 25.118], [7.301, 7.757, 25.507], [0.376, 1.977, 16.289], [7.301, 4.25, 25.502], [4.858, 4.255, 25.544], [9.526, 0.848, 20.11], [4.858, 7.749, 25.547], [4.537, 2.503, 23.73], [5.934, 7.691, 21.22], [3.214, 0.809, 21.909], [5.86, 0.756, 21.675], [0.307, 2.784, 20.233], [8.147, 5.951, 19.803], [6.006, 2.502, 25.124], [9.78, 9.5, 23.738], [1.188, 2.31, 18.247], [10.06, 4.286, 15.071], [6.367, 9.793, 17.675], [4.859, 0.754, 25.547], [7.252, 6.01, 23.546], [6.005, 9.501, 25.127], [8.164, 2.5, 19.79], [0.206, 5.645, 20.492], [4.336, 7.953, 15.965], [0.756, 6.002, 25.12], [1.861, 2.385, 21.422], [1.933, 9.522, 21.464], [5.269, 4.123, 17.175], [3.418, 7.751, 24.015], [6.001, 6.002, 25.127], [4.419, 1.481, 14.812], [8.376, 0.775, 21.89], [8.665, 7.753, 24.029], [0.254, 0.649, 18.584], [7.251, 9.503, 23.542], [6.986, 5.896, 21.452], [4.535, 6.003, 23.727], [10.113, 4.255, 25.549], [7.961, 8.666, 17.05], [2.054, 7.755, 25.493], [3.245, 9.572, 19.921], [9.781, 6.005, 23.734], [4.403, 7.896, 19.91], [7.154, 9.517, 21.404], [0.61, 0.545, 21.402], [3.421, 4.253, 24.012], [2.648, 4.241, 21.762], [2.721, 1.851, 19.675], [2.008, 2.504, 23.529], [3.473, 6.159, 16.98], [2.054, 4.248, 25.486], [4.481, 0.822, 20.153], [3.423, 0.752, 24.013], [8.669, 4.254, 24.027], [10.114, 0.753, 25.547], [9.784, 2.505, 23.735], [0.76, 9.499, 25.119], [5.857, 4.319, 21.664], [8.671, 0.753, 24.024], [2.054, 0.749, 25.483], [5.317, 5.796, 19.262], [1.933, 6.131, 21.304], [2.005, 6.008, 23.534], [10.112, 7.75, 25.551], [7.256, 2.507, 23.54], [8.662, 9.475, 19.995], [0.738, 8.006, 21.169], [9.286, 5.009, 12.406], [8.381, 7.715, 21.926], [7.874, 3.737, 16.913], [2.851, 9.932, 16.006], [6.861, 5.176, 15.722], [9.377, 7.724, 16.676], [5.377, 9.738, 15.906], [2.788, 1.986, 16.866], [8.548, 2.07, 15.092], [2.867, 4.071, 18.609], [2.98, 6.482, 19.643], [10.237, 7.474, 18.152], [4.139, 5.103, 18.156], [6.761, 2.504, 18.147], [4.813, 8.239, 17.951], [4.92, 0.894, 17.797], [5.804, 6.786, 15.649], [2.89, 7.546, 14.678], [9.505, 3.062, 16.063], [5.885, 9.753, 19.693], [10.346, 8.478, 15.547], [9.394, 4.29, 19.865], [3.228, 7.784, 21.883], [9.545, 7.449, 20.262], [3.877, 0.782, 16.223], [8.72, 6.275, 16.027]]}, "structure_after_r2SCAN": {"cell_angstrom": [10.5, 10.5, 31.0], "elements": "O O O O Si O O Si Si Si O O Si O O O O Si Si O O O O O Si Si O Si O O O O O Si Si Si O Si Si Si Si O O O O O O Si O O O O O O O O O O Si Si Si O O Si O O Si O O O Si O O O O O Hf O O Hf O O O O Hf O O O O O O O Hf O Hf O Hf O O Hf O O Hf Hf Hf Hf O Hf Hf O O Hf O O Hf O O O O O O Hf Hf O Hf O O O O O Hf Hf Hf O O Hf O Hf O O Hf O O O O O O O O O Sc Tc O O O O O O Tc Sc O O O O Tc O O Sc O Sc Tc O", "tags": "1011010000011000100100010110010101111111100011011001010111101110100100012111122221221221111122111222111211122112121221212111211212122222122112221111111111111111111111111111", "positions_angstrom": [[3.511, 6.624, 12.392], [8.428, 9.501, 7.595], [1.196, 2.46, 9.849], [1.039, 6.203, 13.187], [6.46, 1.243, 6.119], [0.583, 5.51, 10.695], [7.334, 5.438, 5.836], [0.918, 10.482, 6.633], [5.293, 10.36, 8.364], [8.407, 6.592, 6.294], [3.147, 2.494, 6.202], [7.06, 3.791, 11.589], [6.638, 7.91, 11.133], [2.041, 4.934, 6.172], [6.105, 4.55, 8.086], [6.341, 0.931, 7.711], [5.204, 10.412, 9.957], [0.314, 2.493, 8.446], [7.405, 8.448, 8.291], [1.905, 9.925, 10.216], [0.814, 1.424, 7.356], [8.409, 8.034, 5.464], [5.873, 8.886, 7.902], [4.53, 5.139, 10.344], [0.693, 5.272, 7.04], [5.309, 10.399, 11.576], [5.662, 1.411, 12.095], [3.574, 0.929, 6.247], [9.287, 2.164, 8.839], [5.351, 2.778, 9.871], [3.861, 0.274, 7.723], [3.842, 10.033, 12.137], [2.281, 0.068, 5.735], [0.569, 9.452, 9.425], [2.253, 7.306, 13.206], [0.331, 5.09, 12.232], [7.221, 6.563, 11.828], [1.141, 6.68, 9.762], [9.063, 1.264, 10.163], [7.621, 5.084, 12.438], [2.266, 10.056, 11.79], [7.872, 6.982, 7.786], [10.147, 10.115, 5.684], [5.003, 0.852, 5.449], [6.376, 9.246, 12.062], [0.189, 7.966, 9.913], [0.218, 3.897, 7.705], [6.419, 2.406, 11.04], [1.685, 1.041, 12.175], [9.927, 5.966, 6.269], [1.153, 6.205, 8.268], [7.004, 4.966, 13.917], [7.592, 0.254, 5.458], [1.709, 8.724, 12.56], [3.555, 4.084, 8.213], [7.5, 1.342, 10.448], [9.807, 3.872, 18.048], [5.168, 7.591, 10.545], [0.858, 2.257, 11.464], [6.264, 4.364, 6.454], [3.97, 6.57, 10.837], [9.797, 10.354, 9.861], [2.678, 7.076, 10.035], [4.898, 4.13, 9.126], [9.778, 1.888, 11.481], [6.743, 2.852, 6.004], [3.355, 4.049, 6.587], [1.031, 3.613, 12.346], [0.94, 9.397, 7.837], [4.732, 4.597, 5.898], [8.635, 9.6, 5.986], [7.562, 8.402, 9.9], [4.16, 9.741, 23.865], [5.221, 2.704, 19.894], [7.282, 1.038, 17.978], [8.079, 4.461, 21.979], [6.516, 2.851, 21.586], [6.929, 0.995, 25.625], [1.631, 9.739, 23.659], [0.389, 2.741, 25.247], [6.929, 7.997, 25.636], [0.146, 2.27, 16.375], [6.929, 4.49, 25.631], [4.486, 4.495, 25.673], [9.166, 1.093, 20.231], [4.485, 7.989, 25.676], [4.164, 2.743, 23.86], [5.579, 7.903, 21.334], [2.86, 1.041, 22.031], [5.505, 0.99, 21.807], [-0.049, 3.018, 20.359], [7.795, 6.197, 19.926], [5.634, 2.742, 25.254], [9.407, 9.741, 23.868], [0.855, 2.526, 18.369], [9.722, 4.562, 15.222], [6.078, 10.003, 17.848], [4.487, 0.994, 25.676], [6.88, 6.25, 23.676], [5.632, 9.741, 25.257], [7.812, 2.761, 19.924], [-0.136, 5.89, 20.599], [4.098, 8.098, 16.072], [0.384, 6.242, 25.25], [1.508, 2.618, 21.541], [1.594, 9.752, 21.591], [4.851, 4.298, 17.26], [3.046, 7.991, 24.145], [5.628, 6.242, 25.257], [4.066, 1.631, 14.932], [8.026, 1.012, 22.008], [8.293, 7.993, 24.158], [-0.099, 0.891, 18.702], [6.879, 9.743, 23.672], [6.646, 6.127, 21.593], [4.163, 6.244, 23.857], [9.741, 4.495, 25.678], [7.705, 9.025, 16.963], [1.682, 7.995, 25.623], [2.901, 9.797, 20.027], [9.409, 6.245, 23.864], [4.054, 8.119, 20.02], [6.802, 9.746, 21.533], [0.262, 0.768, 21.499], [3.049, 4.493, 24.142], [2.281, 4.478, 21.884], [2.378, 2.093, 19.803], [1.636, 2.744, 23.659], [3.138, 6.412, 17.097], [1.682, 4.488, 25.616], [4.134, 1.049, 20.279], [3.051, 0.992, 24.142], [8.297, 4.494, 24.156], [9.742, 0.993, 25.676], [9.412, 2.745, 23.864], [0.387, 9.739, 25.249], [5.504, 4.555, 21.784], [8.299, 0.993, 24.154], [1.682, 0.99, 25.613], [4.93, 5.926, 19.368], [1.59, 6.368, 21.42], [1.633, 6.248, 23.663], [9.74, 7.99, 25.68], [6.884, 2.747, 23.67], [8.295, 9.706, 20.108], [0.391, 8.247, 21.289], [9.24, 5.01, 12.473], [8.025, 7.957, 22.05], [7.511, 3.926, 16.989], [2.562, 10.004, 16.071], [6.622, 5.328, 15.724], [9.062, 7.964, 16.757], [5.085, 9.947, 16.055], [2.476, 2.025, 17.032], [8.284, 2.284, 15.206], [2.442, 4.306, 18.666], [2.64, 6.706, 19.758], [9.854, 7.775, 18.275], [3.769, 5.29, 18.233], [6.441, 2.726, 18.279], [4.596, 8.404, 18.082], [4.622, 1.051, 17.919], [5.562, 6.942, 15.763], [2.797, 7.608, 14.678], [9.216, 3.289, 16.179], [5.544, 9.975, 19.843], [10.12, 8.541, 15.61], [9.045, 4.536, 19.996], [2.877, 8.024, 22.006], [9.197, 7.694, 20.39], [3.568, 0.869, 16.327], [8.361, 6.489, 16.243]]}, "run_times": ["melt and quench of 2 cells with the learned potential PET-MAD, 64 runs (172 atoms): 2,296 to 7,483 s each on 4 vCPUs (AMD EPYC, Intel Xeon).", "r²SCAN relaxation, 128 runs (172 atoms): 174 to 1,281 s each on 16 vCPUs (AMD EPYC, Intel Xeon).", "HSE06 single point, 4 runs (172 atoms): 741 to 2,002 s each on 16 vCPUs (AMD EPYC, Intel Xeon)."]}